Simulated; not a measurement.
{"series": "Ions by the loss of Cp from MCp(SMe2), in the gas", "what_changes": "the central atom, M", "about": "These values are gathered from the members' own records, and the series may have further members that aren't given here. A pair of members is compared in the methods that have both. The methods disagree on it if two put it in opposite orders, each by more than any stated margin, and it's otherwise too close to tell if one is within that margin. Signs are counted likewise. A percentage is null where the mean size is within the margin. Agreement between methods doesn't show that they're right.", "quantities": [{"quantity": "the threshold at 0 K of dissociative attachment, with the electron on what is lost, in eV", "methods_and_checks": ["A threshold is the least energy that an electron has to bring for the parts at rest, with no barrier or resonance calculated, and a negative one means that the step gives out energy. Single points in PySCF, in a triple-zeta basis with diffuse functions (quadruple zeta for CCSD(T)), on ωB97X-D3(BJ) structures, with a shared spin–orbit shift and, unless the value is vertical, zero-point energy. A member may never have been made. Each ion has the lowest form that any start reached. Other isomers weren't searched for, and may lie lower. Thresholds of attachment aren't checked against measurements."], "members": [{"member": "e⁻ + CoCp(SMe2) → Co(SMe2) + Cp⁻", "note": "The methods disagree on the spin of Co(SMe2): the doublet is lower in B2GP-PLYP-D3(BJ), by up to 0.23 eV. The relaxed Co(SMe2) is taken as the quartet in every method.", "ωB97M-V": 1.95, "PBE0-D3(BJ)": 1.93, "r²SCAN-D4": 2.18, "B2GP-PLYP-D3(BJ)": 2.39}, {"member": "e⁻ + RhCp(SMe2) → Rh(SMe2) + Cp⁻", "note": "The methods disagree on the spin of RhCp(SMe2): the singlet is lower in B2GP-PLYP-D3(BJ), by up to 0.13 eV. The relaxed RhCp(SMe2) is taken as the triplet in every method.", "ωB97M-V": 1.29, "PBE0-D3(BJ)": 1.41, "r²SCAN-D4": 1.57, "B2GP-PLYP-D3(BJ)": 1.39}, {"member": "e⁻ + IrCp(SMe2) → Ir(SMe2) + Cp⁻", "note": "The triplet of IrCp(SMe2) lies too close to its singlet to be sure of its spin.", "ωB97M-V": 1.63, "PBE0-D3(BJ)": 1.76, "r²SCAN-D4": 1.79, "B2GP-PLYP-D3(BJ)": 1.91}, {"member": "e⁻ + CuCp(SMe2) → Cu(SMe2) + Cp⁻", "ωB97M-V": 1.64, "PBE0-D3(BJ)": 1.55, "r²SCAN-D4": 1.7, "B2GP-PLYP-D3(BJ)": 1.73}], "agreement": {"margin": 0.05, "all methods": {"on_each_member's_sign": {"agree": 4, "disagree": 0}, "on_each_pair's_order": {"agree": 5, "disagree": 0, "too_close_to_tell": 1}}, "PBE0-D3(BJ) against ωB97M-V": {"on_each_member's_sign": {"agree": 4, "disagree": 0}, "on_each_pair's_order": {"agree": 5, "disagree": 0, "too_close_to_tell": 1}, "mean_difference": 0.035, "mean_absolute_difference_as_percent_of_the_mean_size": 5.5, "mean_absolute_difference_in_changes_between_members_as_percent_of_their_mean_size": 40.2}, "r²SCAN-D4 against ωB97M-V": {"on_each_member's_sign": {"agree": 4, "disagree": 0}, "on_each_pair's_order": {"agree": 5, "disagree": 0, "too_close_to_tell": 1}, "mean_difference": 0.183, "mean_absolute_difference_as_percent_of_the_mean_size": 11.2, "mean_absolute_difference_in_changes_between_members_as_percent_of_their_mean_size": 36.7}, "B2GP-PLYP-D3(BJ) against ωB97M-V": {"on_each_member's_sign": {"agree": 4, "disagree": 0}, "on_each_pair's_order": {"agree": 5, "disagree": 0, "too_close_to_tell": 1}, "mean_difference": 0.228, "mean_absolute_difference_as_percent_of_the_mean_size": 14.0, "mean_absolute_difference_in_changes_between_members_as_percent_of_their_mean_size": 61.8}}}, {"quantity": "the threshold at 0 K of dissociative ionisation, in eV", "methods_and_checks": ["A threshold is the least energy that an electron has to bring for the parts at rest, with no barrier or resonance calculated, and a negative one means that the step gives out energy. Single points in PySCF, in a triple-zeta basis with diffuse functions (quadruple zeta for CCSD(T)), on ωB97X-D3(BJ) structures, with a shared spin–orbit shift and, unless the value is vertical, zero-point energy. A member may never have been made. Each ion has the lowest form that any start reached. Other isomers weren't searched for, and may lie lower. The check that follows covers only the members that are marked as within it. On 16 measured thresholds of dissociative ionisation (of halomethanes, three hydrides and three carbonyls), ωB97M-V is off by a mean of 0.25 eV (2.1%), which passes the limit of 3% that was set beforehand, as do its trends."], "members": [{"member": "e⁻ + CoCp(SMe2) → Co(SMe2)⁺ + Cp + 2 e⁻", "ωB97M-V": 9.28, "PBE0-D3(BJ)": 9.29, "r²SCAN-D4": 9.66, "B2GP-PLYP-D3(BJ)": 9.46}, {"member": "e⁻ + RhCp(SMe2) → Rh(SMe2)⁺ + Cp + 2 e⁻", "note": "The methods disagree on the spin of RhCp(SMe2): the singlet is lower in B2GP-PLYP-D3(BJ), by up to 0.13 eV. The relaxed RhCp(SMe2) is taken as the triplet in every method.", "ωB97M-V": 9.24, "PBE0-D3(BJ)": 9.27, "r²SCAN-D4": 9.47, "B2GP-PLYP-D3(BJ)": 9.51}, {"member": "e⁻ + IrCp(SMe2) → Ir(SMe2)⁺ + Cp + 2 e⁻", "note": "The triplet of IrCp(SMe2) lies too close to its singlet to be sure of its spin.", "ωB97M-V": 10.12, "PBE0-D3(BJ)": 10.24, "r²SCAN-D4": 10.36, "B2GP-PLYP-D3(BJ)": 10.68}, {"member": "e⁻ + CuCp(SMe2) → Cu(SMe2)⁺ + Cp + 2 e⁻", "ωB97M-V": 8.96, "PBE0-D3(BJ)": 8.94, "r²SCAN-D4": 9.24, "B2GP-PLYP-D3(BJ)": 9.16}], "agreement": {"margin": 0.05, "all methods": {"on_each_member's_sign": {"agree": 4, "disagree": 0}, "on_each_pair's_order": {"agree": 5, "disagree": 0, "too_close_to_tell": 1}}, "PBE0-D3(BJ) against ωB97M-V": {"on_each_member's_sign": {"agree": 4, "disagree": 0}, "on_each_pair's_order": {"agree": 5, "disagree": 0, "too_close_to_tell": 1}, "mean_difference": 0.035, "mean_absolute_difference_as_percent_of_the_mean_size": 0.5, "mean_absolute_difference_in_changes_between_members_as_percent_of_their_mean_size": 12.5}, "r²SCAN-D4 against ωB97M-V": {"on_each_member's_sign": {"agree": 4, "disagree": 0}, "on_each_pair's_order": {"agree": 5, "disagree": 0, "too_close_to_tell": 1}, "mean_difference": 0.283, "mean_absolute_difference_as_percent_of_the_mean_size": 3.0, "mean_absolute_difference_in_changes_between_members_as_percent_of_their_mean_size": 13.9}, "B2GP-PLYP-D3(BJ) against ωB97M-V": {"on_each_member's_sign": {"agree": 4, "disagree": 0}, "on_each_pair's_order": {"agree": 5, "disagree": 0, "too_close_to_tell": 1}, "mean_difference": 0.303, "mean_absolute_difference_as_percent_of_the_mean_size": 3.2, "mean_absolute_difference_in_changes_between_members_as_percent_of_their_mean_size": 34.4}}}, {"quantity": "the threshold at 0 K of dissociative attachment, with the electron on what remains, in eV", "methods_and_checks": ["A threshold is the least energy that an electron has to bring for the parts at rest, with no barrier or resonance calculated, and a negative one means that the step gives out energy. Single points in PySCF, in a triple-zeta basis with diffuse functions (quadruple zeta for CCSD(T)), on ωB97X-D3(BJ) structures, with a shared spin–orbit shift and, unless the value is vertical, zero-point energy. A member may never have been made. Each ion has the lowest form that any start reached. Other isomers weren't searched for, and may lie lower. Thresholds of attachment aren't checked against measurements."], "members": [{"member": "e⁻ + CoCp(SMe2) → Co(SMe2)⁻ (rearranged) + Cp", "note": "Co(SMe2)⁻ has 1 stretched or broken C–S bond (4.24 Å) and 1 new Co–C contact at a bonding distance (2.00 Å). So this value isn't comparable with an intact ion's. That form came from a start with a ligand already split, which anions with most other ligands didn't have. In the reference determinant of B2GP-PLYP-D3(BJ), Co(SMe2)⁻ is a mixture of spins (⟨S²⟩ is 2.23, against 2.00 for a pure triplet), which makes B2GP-PLYP-D3(BJ) less sure.", "ωB97M-V": 0.51, "PBE0-D3(BJ)": 0.63, "r²SCAN-D4": 0.61, "B2GP-PLYP-D3(BJ)": 0.81}, {"member": "e⁻ + RhCp(SMe2) → Rh(SMe2)⁻ (rearranged) + Cp", "note": "Rh(SMe2)⁻ has 1 stretched or broken C–S bond (3.49 Å) and 1 new Rh–C contact at a bonding distance (1.97 Å). So this value isn't comparable with an intact ion's. That form came from a start with a ligand already split, which anions with most other ligands didn't have. The methods disagree on the spin of RhCp(SMe2): the singlet is lower in B2GP-PLYP-D3(BJ), by up to 0.13 eV. The relaxed RhCp(SMe2) is taken as the triplet in every method. The methods disagree on the spin of Rh(SMe2)⁻: the triplet is lower in ωB97M-V, by up to 0.04 eV. The relaxed Rh(SMe2)⁻ is taken as the singlet in every method.", "ωB97M-V": 1.24, "PBE0-D3(BJ)": 1.22, "r²SCAN-D4": 0.99, "B2GP-PLYP-D3(BJ)": 1.11}, {"member": "e⁻ + IrCp(SMe2) → Ir(SMe2)⁻ (rearranged) + Cp", "note": "Ir(SMe2)⁻ has 1 stretched or broken C–S bond (3.73 Å) and 1 new Ir–C contact at a bonding distance (1.97 Å). So this value isn't comparable with an intact ion's. That form came from a start with a ligand already split, which anions with most other ligands didn't have. The methods disagree on the spin of Ir(SMe2)⁻: the triplet is lower in ωB97M-V, by up to 0.17 eV. The relaxed Ir(SMe2)⁻ is taken as the singlet in every method. The triplet of IrCp(SMe2) lies too close to its singlet to be sure of its spin.", "ωB97M-V": 0.96, "PBE0-D3(BJ)": 1.0, "r²SCAN-D4": 0.79, "B2GP-PLYP-D3(BJ)": 1.1}, {"member": "e⁻ + CuCp(SMe2) → Cu(SMe2)⁻ (rearranged) + Cp", "note": "Cu(SMe2)⁻ has 1 stretched or broken C–S bond (4.16 Å) and 1 new Cu–C contact at a bonding distance (1.96 Å). So this value isn't comparable with an intact ion's. That form came from a start with a ligand already split, which anions with most other ligands didn't have.", "ωB97M-V": 0.21, "PBE0-D3(BJ)": 0.26, "r²SCAN-D4": 0.16, "B2GP-PLYP-D3(BJ)": 0.29}], "agreement": {"margin": 0.05, "all methods": {"on_each_member's_sign": {"agree": 4, "disagree": 0}, "on_each_pair's_order": {"agree": 5, "disagree": 0, "too_close_to_tell": 1}}, "PBE0-D3(BJ) against ωB97M-V": {"on_each_member's_sign": {"agree": 4, "disagree": 0}, "on_each_pair's_order": {"agree": 6, "disagree": 0}, "mean_difference": 0.0475, "mean_absolute_difference_as_percent_of_the_mean_size": 7.9, "mean_absolute_difference_in_changes_between_members_as_percent_of_their_mean_size": 12.1}, "r²SCAN-D4 against ωB97M-V": {"on_each_member's_sign": {"agree": 4, "disagree": 0}, "on_each_pair's_order": {"agree": 6, "disagree": 0}, "mean_difference": -0.0925, "mean_absolute_difference_as_percent_of_the_mean_size": 19.5, "mean_absolute_difference_in_changes_between_members_as_percent_of_their_mean_size": 33.1}, "B2GP-PLYP-D3(BJ) against ωB97M-V": {"on_each_member's_sign": {"agree": 4, "disagree": 0}, "on_each_pair's_order": {"agree": 5, "disagree": 0, "too_close_to_tell": 1}, "mean_difference": 0.0975, "mean_absolute_difference_as_percent_of_the_mean_size": 22.3, "mean_absolute_difference_in_changes_between_members_as_percent_of_their_mean_size": 38.1}}}]}